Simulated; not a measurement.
{"formula": "NiRhPd4", "space_group": "C2/m", "property": "orbital make-up of the electronic states", "method": {"name": "r²SCAN, with Löwdin's projections of the states", "program": "our DFT code", "known_error": "In our tests on 61 crystals, our DFT code and VASP agreed within 0.05 eV on a centre and 1 point on a share nine times in ten, but another choice of orbitals often changes a share by 10 to 60% of itself, and typically moves a centre by 0.1 eV, or by 0.3 for an early metal's d and 0.7 for a metal's p."}, "notes": ["Our DFT code projects the states on free atoms' orbitals, made orthogonal by Löwdin's method, and our own script averages over energy, so counts and shares are approximate.", "A shell's centre is the mean energy of the middle 80% of its filled states, over all its element's atoms, and its marks are the means around their 10% and 90% points. Its count includes its share of the bonds, so a formally empty shell has one too.", "Energies are from the Fermi level, and states are counted down to −12 eV. A shell may have gaps between its marks, so its centre is a mean and needn't be a level. Weight in a distant band can pull a mark far out, and the centre too.", "Densities of states are of both spins, and are converged to about 5%, except beside narrow peaks and in dips. Those at the Fermi level are averaged over about 0.1 eV, so beside a steep edge they take in its tail.", "The rest of the states lies in shells that aren't named, such as most elements' outer s, or in no orbital, as between the atoms. Most metals' empty p shells aren't projected on, so their neighbours' counts and shares take in part of that weight.", "The remaining notes are on the crystal's structure and ground state.", "r²SCAN can give a metal moments that are too large, or that the real one lacks, and can choose the wrong order."], "caution": "The crystal's structure or ground state is in some doubt; see the notes after the results.", "structure": {"cell": {"a": 14.15, "b": 2.728, "c": 4.714, "beta": 109.96}, "sites": [["Ni", "2a", 0, 0, 0], ["Rh", "2d", 0, 0.5, 0.5], ["Pd", "4i", 0.1642, 0, 0.8273], ["Pd", "4i", 0.3396, 0, 0.6803]], "relaxed_in": "r²SCAN", "starting_structure": "a calculated one from the Alexandria database"}, "values": {"filled_shells": {"Ni 3d": {"electrons_per_atom": 8.6, "centre_eV": -2.37, "lower_mark_eV": -4.3, "upper_mark_eV": -0.8}, "Rh 4d": {"electrons_per_atom": 8.2, "centre_eV": -2.58, "lower_mark_eV": -5.0, "upper_mark_eV": -0.5}, "Pd 4d": {"electrons_per_atom": 9.3, "centre_eV": -2.87, "lower_mark_eV": -5.0, "upper_mark_eV": -0.8}}, "states_at_the_fermi_level_per_eV_per_atom": 0.9, "mean_states_per_eV_per_atom_in_ranges_from_the_fermi_level": {"−1.5 to 0 eV": 1.56, "−0.3 to 0 eV": 1.08, "0 to 0.3 eV": 0.92, "0 to 1.5 eV": 0.62}, "shares_at_the_fermi_level_percent": {"Pd 4d": 53, "Rh 4d": 24, "Ni 3d": 14, "the rest": 9}, "states_at_the_fermi_level_per_eV_per_atom_of_its_element": {"Ni 3d": 0.78, "Rh 4d": 1.28, "Pd 4d": 0.71}}, "ground_state": {"method": "r²SCAN", "program": "our DFT code", "energy_above_hull_meV_per_atom": 50, "magnetic_order": "ferromagnetic"}, "notes_on_the_results": {"notes": ["Within 1.5 eV of the Fermi level the density of states, per eV and atom and averaged over about 0.1 eV, is highest (1.88) at the lower end of that range. Within 1.5 eV of the Fermi level it is lowest (0.27) at +1.25 eV.", "The remaining notes are on the crystal's structure and ground state.", "The ground state leaves out spin–orbit coupling, which is strong on Rh, and can change or remove the moments, and with them the order and any gap."]}, "run_times": {"this_property": ["Our DFT code, r²SCAN single point with density of states (6 atoms, 1,352 k-points, 8,640-point k-mesh for the density of states, spin-polarised): 3.5 min on 16 vCPUs (Intel Xeon)."]}}